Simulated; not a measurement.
{"defect": "a regular Hf atom, as a place where a carrier may trap itself", "place": "0.7 Å into the amorphous SiO₂ from interface 2, the first interface of SiO₂ with HfO₂", "stack": "HfO₂/SiO₂ on Si(001)", "series": ["regular sites of one stack as traps, in a stack of HfO₂/SiO₂ on Si(001)"], "model": "The clean cell has 289 atoms and is 10.9 × 10.9 Å in the plane. It repeats 16 Å of Si, 6 Å of amorphous SiO₂, 10 Å of amorphous HfO₂ and 6 Å of amorphous SiO₂, with no vacuum. The cell is a periodic stack of 16 Å of Si(001), at its own r²SCAN lattice in the plane, and 10 Å of amorphous HfO₂, of about 9.5 g/cm³, with 6 Å of amorphous SiO₂ between them on each side. The channel's two faces have 24 Si–O and 4 Si–H bonds, and 2 Si–Si between their own atoms. The film has just enough oxygen to close every shell. The learned potentials NEP89 and PET-MAD melted the film and cooled it over about 160 ps, with restraints that kept the faces' chosen bonds, the layers and a small dipole, and kept it from crystallising. It was chosen from several such quenches for a clean gap and a weak field in the channel, in r²SCAN. r²SCAN made and undid 24 defects in it, to let it settle, and relaxed its atoms and its period. A real interface has many local structures, and this is only one model.", "method": "Plane-wave PAW DFT in our DFT code, with waves that fade out about a cutoff of 510 eV and end at 561, the one k-point (¼, ¼, ¼) and 0.01 eV of Gaussian smearing. The meta-GGA r²SCAN and the screened hybrid HSE06 each relaxed all the atoms, at a fixed lattice. The learned potential PET-MAD, which knows no charge, relaxed 32 starts near this site and proposed 2 forms. Rough neutral single points, and then the relaxed states' orbitals, suggested which charges could be stable with the Fermi level between about -1.6 and 2.7 eV on HSE06's scale below. No charge past ±4 was tried, nor past ±2 in a cell that differs from the clean one only by an O atom or an added H. r²SCAN relaxed the likeliest forms, and some that were built by rule, with the charge 0 or −1. In each charge that it held, it also relaxed any new form among the lowest two that another learned potential found from those forms and 32 or more distortions. That search had two rounds, whose starts and forms are counted together, repeats included. The second had more and other distortions, and handed up to twice as many forms to r²SCAN. HSE06 relaxed the lowest of them and further starts, with the charge 0 or −1. Each charge's lowest state was then solved again, in every functional, with a free spin and a search for lower electronic states. A charge counts only if it stays at the defect. Its periodic images are removed by this study's own solution of Komsa and Pasquarello's model, with a Gaussian charge and a fitted dipole between layers of calculated permittivity, lined up at the far atoms. As a check, HSE06 relaxed each state again in a cell of twice the area, without that search. A layer's band edges are calculated apart, in the same functional on a k-mesh, and lined up by the potential at its inner atoms. They are the bulk material's, and lack a thin layer's confinement, though a monolayer's are those of the lone sheet. A crystal's have r²SCAN's shift from spin–orbit coupling, which nothing else has, and a glass's lie in the tails of its bands. No energy has vibrations or temperature.", "known_errors": "Against 10 measured levels of dangling bonds at Si and SiC under SiO₂, HSE06 was 0.58 eV off on average (28% of the gap). That failed our check, as it did no better between like cases than predicting no change. On Si its +1/0 levels were on average 0.31 eV too low (28%), and its 0/−1 levels 0.13 eV too high (12%). On SiC those of a C adatom over a second-layer C, which may not be the measured centre, were 2.01 eV too high (62%). Against 46 measured levels of main-group defects in bulk crystals, placed in the middle of such stacks' channels, HSE06 gave a value for 43, and was 0.13 eV off on average (7% of the gap). That missed our marks, but beat predicting no change between like cases. Against 24 measured levels of transition metals placed likewise, HSE06 was 0.18 eV off on average (13% of the gap). That passed our check. Against 9 measured levels in insulators, which are less surely assigned, HSE06 gave a value for 7, and was 0.54 eV off on average (8% of the insulator's calculated gap), mostly too low. That missed our marks, but beat predicting no change between like cases. Against 36 measured valence offsets at insulators, HSE06 was 0.73 eV off on average (36% of their size), mostly too low. That missed our marks, but beat predicting no change between like cases. HSE06's isotropic hyperfine couplings were a median of 22% from 9 measured ones. That missed our marks, but beat predicting no change between like cases. This stack's HSE06 barrier for holes from Si into amorphous SiO₂, as a mean over its interfaces, is 0.61 eV (14%) under the median of 4 laboratories' measurements. This stack's HSE06 barrier for holes from amorphous HfO₂ into amorphous SiO₂, as a mean over its interfaces, is 0.54 eV (53%) under the median of 2 laboratories' measurements. This stack's HSE06 barrier for electrons from the valence edge of Si into amorphous SiO₂, as a mean over its interfaces, is 0.63 eV (15%) under the median of 2 laboratories' measurements. A 4×4 k-mesh moved r²SCAN's formation energies of seven defects by up to 0.03 eV (about 1%) in a stack on Si that is 12 Å wide, and a Si vacancy's by 0.18 eV (about 5%) in one of 11 Å. The search for forms had one round unless the method says two, and it can miss a lower one, above all in a glass. After one round, a harder search put some charge over 0.1 eV lower in r²SCAN in 18 of 70 random defects, by 0.55 eV on average (19% of those formation energies) and up to 1.3. After two, a third round did so in 8 of 50 others, by 0.47 eV on average (23% of those formation energies) and up to 1.0. A state with fewer than two unpaired electrons had our DFT code's light search for lower electronic states, and its standard one lowered none of 180 such states. In 139 defects, VASP's r²SCAN levels on the same structures differed by 0.02 eV on average (0.8% of the first layer's HSE06 gap).", "notes": ["The clean stack has this site as it stands, so the formation energies are only those of charging or reshaping it.", "None of the other charges that were tried gave HSE06 a deep level in that range. This cell can't show a shallow level.", "The defect may have further levels in its own layer's wider gap, since a charge whose orbital lies in the bands of Si can't be kept on it here."], "conventions": "Edges, levels and orbitals count from each functional's own valence edge of Si, where that layer comes nearest to the defect. A formation energy has the Fermi level there. Atoms keep their numbers in the clean stack. The near atoms' places count from the defect's centre, with z across the layers. Each is at its periodic image nearest that, so a bond may cross the cell's edge. An IAO charge is an atom's charge in our DFT code's intrinsic atomic orbitals.", "the_site_in_the_clean_stack_in_HSE06": {"atoms": [{"atom": "Hf140", "bonds_angstrom": ["O 1.958", "O 2.011", "O 2.015", "O 2.029", "O 2.181"], "iao_charge": 1.69}]}, "band_edges_eV": {"HSE06": {"Si": {"valence": 0.0, "conduction": 1.13}, "amorphous SiO₂": {"valence": -3.55, "conduction": 3.92}, "amorphous HfO₂": {"valence": -3.2, "conduction": 2.36}}, "HISS": {"Si": {"valence": 0.0, "conduction": 1.41}, "amorphous SiO₂": {"valence": -4.07, "conduction": 4.48}, "amorphous HfO₂": {"valence": -3.63, "conduction": 2.73}}, "TASK": {"Si": {"valence": 0.0, "conduction": 1.0}, "amorphous SiO₂": {"valence": -3.31, "conduction": 5.19}, "amorphous HfO₂": {"valence": -2.93, "conduction": 2.39}}, "r²SCAN": {"Si": {"valence": 0.0, "conduction": 0.76}, "amorphous SiO₂": {"valence": -2.96, "conduction": 3.4}, "amorphous HfO₂": {"valence": -2.68, "conduction": 1.77}}, "G₀W₀ from HSE06, in the bulk crystal, on HSE06's scale, with no like correction to the defect's levels": {"known_error": "G₀W₀'s edges aren't shown to be better than the hybrids'. It has no vertex terms or vibrations, its gap of Si is 1.41 eV, or 26% over the 1.12 measured at room temperature, and a start from r²SCAN made seven crystals' gaps 6 to 15% narrower.", "Si": {"valence": -0.55, "conduction": 0.86}}}, "lowest held charges as the Fermi level rises through the gap of Si": {"HSE06": ["0"], "HISS": ["0"], "TASK": ["0"], "r²SCAN": ["0"]}, "charge_states": [{"charge": "0", "formation_energy_eV": {"HSE06": 0.0, "HISS": 0.0, "r²SCAN": 0.0}, "in_HSE06": {"net_spin_moment_mu_B": 0, "atoms": [{"atom": "Hf140", "bonds_angstrom": {"O201": 1.958, "O252": 2.011, "O173": 2.015, "O286": 2.03, "O139": 2.181}, "iao_charge": 1.69, "iao_charge_in_the_clean_stack": 1.69}], "largest_move_of_a_host_atom_angstrom": {"within 5 Å": 0.0, "beyond": 0.0}, "included_correction_for_periodic_images_eV": 0.0, "near_atoms_angstrom": {"Hf140": [0.0, 0.0, 0.0], "O201": [0.67, 1.28, -1.32], "O252": [1.86, -0.24, 0.73], "O173": [-1.84, -0.56, 0.58], "O286": [-0.58, 1.46, 1.28], "O139": [0.38, -2.14, 0.2], "O277": [-0.12, -1.19, 2.75], "Si138": [1.54, 2.64, -1.05], "Hf208": [-1.55, 0.4, 2.83], "Si269": [3.21, -0.81, -0.08], "Hf230": [1.58, -2.16, 2.02], "O164": [1.07, 3.3, 0.34], "Si135": [-2.98, -1.6, 1.08], "O242": [3.03, -1.05, -1.68], "Si282": [0.38, -3.61, -0.49], "Hf182": [0.58, 2.94, 2.23], "O169": [-0.05, -3.24, -2.01]}}, "change of HSE06's formation energy in a cell of twice the area, eV": 0.0}], "charges_tried_and_not_held": {"HSE06": {"−1": "an electron lay in the stack's own empty states, wholly or in part"}, "r²SCAN": {"−1": "an electron lay in the stack's own empty states, wholly or in part"}}, "run_times": ["r²SCAN relaxation in our DFT code, 3 runs (289 atoms): 156 to 1,509 s each on 16 vCPUs (AMD EPYC, Intel Xeon 6975P-C).", "search of the defect's forms with the learned potential PET-MAD, 2 runs (289 atoms): 236 to 276 s each on 16 vCPUs (AMD EPYC).", "r²SCAN single point with a search for lower states in our DFT code, 2 runs (289 atoms): 184 to 235 s each on 32 vCPUs (AMD EPYC).", "r²SCAN rough single points on the proposed forms in our DFT code (289 atoms): 54 s on 16 vCPUs (AMD EPYC).", "relaxations with a learned potential, and not DFT, 2 runs (289 atoms): 7 to 9 s each on one shared H100.", "HSE06 relaxation in our DFT code, 3 runs (289 atoms): 481 to 4,364 s each on 32 vCPUs (AMD EPYC).", "HSE06 single point with a search for lower states in our DFT code, 2 runs (289 atoms): 74 to 77 s each on one H100.", "HISS single point with a search for lower states in our DFT code (289 atoms): 94 s on one H100.", "HISS single point with a search for lower states in our DFT code (289 atoms): 100 s on one H200.", "TASK single point with a search for lower states in our DFT code (289 atoms): 21 s on one H100.", "TASK single point with a search for lower states in our DFT code (289 atoms): 215 s on 32 vCPUs (AMD EPYC).", "HSE06 relaxation in our DFT code (578 atoms): 81 s on one H200.", "HSE06 relaxation in our DFT code (578 atoms): 56 s on one H100."]}